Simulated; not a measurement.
{"formula": "Ni3Al", "space_group": "Pm-3m", "property": "the elastic constants, and the bulk, shear and Young's moduli", "method": {"name": "small strains, starting from the crystal as relaxed in revPBE+D3", "program": "our DFT code", "run_in": "revPBE+D3", "as_run": ["Our DFT code strained the relaxed crystal, in revPBE+D3."], "in_general": "The cell is strained slightly along each independent direction, its atoms are relaxed, and the elastic constants are read from the stresses, in the ground state's own method and magnetic order. The moduli are Hill's means for a dense polycrystal at 0 K. They say how a perfect crystal gives at first, and nothing of when it yields or breaks. Our DFT code, VASP or ABINIT gives the forces and stresses, and our own scripts fit the constants to them. Outside our DFT code they also relax the atoms, and they correct VASP's stress for its cutoff."}, "notes": ["Our DFT code strained the relaxed crystal, in revPBE+D3."], "structure": {"cell": {"a": 3.506}, "sites": [["Ni", "3c", 0, 0.5, 0.5], ["Al", "1a", 0, 0, 0]], "relaxed_in": "revPBE+D3", "starting_structure": "a calculated one from the Materials Project"}, "values": {"bulk_modulus_in_GPa": 207, "shear_modulus_in_GPa": 104, "Young's_modulus_in_GPa": 268}, "notes_on_the_results": {"notes": ["Elastic constants in GPa (atoms relaxed under strains of about 2%): C₁₁ = 279, C₁₂ = 170, C₄₄ = 160.", "A polycrystal, by Hill's mean: bulk modulus 207 GPa, shear modulus 104 GPa, Young's modulus 268 GPa, Poisson's ratio 0.28."]}, "run_times": {"this_calculation": ["Our DFT code, revPBE+D3 relaxation in a fixed cell for the elastic constants, 3 runs (4 atoms, 21×21×21 k-mesh, spin-polarised, 1 step): 6 to 58 s each on 16 vCPUs, summing to 1.7 min."]}}